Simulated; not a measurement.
{"formula": "Ba4As2S", "space_group": "Fd-3m", "property": "band gap", "method": {"name": "HSE06, without phonons or spin–orbit coupling, but for the values that name the coupling", "program": "dft", "known_error": "In our tests on 150 semiconductors to which it gave 1 to 4 eV, HSE06 missed the measured gap by 0.3 eV on average, and was up to about 1 eV too narrow in ionic ones."}, "values": {"band_gap_eV": 1.5, "gap_type": "direct", "valence_top_at": "Γ", "conduction_bottom_at": "Γ", "least_direct_gap_eV": 1.5, "band_gap_with_spin_orbit_eV": 1.47}, "structure": {"origin_choice": 2, "cell": {"a": 13.466}, "sites": [["Ba", "32e", 0.2409, 0.2409, 0.2409], ["As", "16c", 0, 0, 0], ["S", "8b", 0.375, 0.375, 0.375]], "relaxed_in": "r²SCAN+rVV10", "starting_structure": "a calculated one from the Alexandria database"}, "ground_state": {"method": "r²SCAN+rVV10", "program": "dft", "energy_above_hull_meV_per_atom": 164, "band_gap_eV": 1.05, "magnetic_order": "none"}, "notes_on_the_results": {"notes": ["The gap with spin–orbit coupling is HSE06's, less the 0.03 eV that the coupling takes from the gap in r²SCAN on this structure.", "The remaining notes are on the crystal's structure and ground state.", "The crystal lies 164 meV per atom above another structure of this formula, one built by analogy with a form of Ca₄As₂S, in space group I-42d."]}, "run_times": {"this_property": ["HSE06 single point with band energies (14 atoms, 3×3×3 k-mesh, bands at 3 k-points): 26 s on 16 vCPUs (AMD EPYC).", "r²SCAN single point, 2 runs (14 atoms): 8 s (16 k-points) and 12 s (4×4×4 k-mesh) on 4 vCPUs (AMD EPYC).", "r²SCAN single point with band energies, 2 runs (14 atoms, 16 k-points): 8 s (bands at 2 k-points) and 19 s (bands at 22 k-points) on 4 vCPUs (AMD EPYC).", "r²SCAN+SOC single point with band energies (14 atoms, 16 k-points, with a search for the band edges over many further k-points): 12 s on 16 vCPUs (AMD EPYC).", "Together these used 13 vCPU-minutes.", "Of these, the runs added for a study of the band edges with spin–orbit coupling (methods run: r²SCAN, r²SCAN+SOC) used 6.3 vCPU-minutes.", "A calculation may also rest on runs that weren't added for it."]}}